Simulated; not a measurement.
{"formula": "K2MoBr5Cl", "space_group": "C2", "property": "altermagnetism and spin splitting", "method": {"name": "r²SCAN+U+rVV10 (U = 2.7 eV on Mo)", "program": "dft", "known_error": "Its classing of a given order agreed with a second analysis for all 137 antiferromagnets in our tests, so it is as sure as the calculated order and structure."}, "notes": ["The remaining notes are on the crystal's structure and ground state.", "r²SCAN+U+rVV10 can choose the wrong magnetic order, or give one to a crystal that really has none.", "With a U, an order of the d orbitals can distort a crystal far more than it really does."], "caution": "The crystal's structure or ground state is in some doubt; see the notes after the results.", "structure": {"cell": {"a": 10.021, "b": 10.08, "c": 7.319, "beta": 132.89}, "sites": [["K", "2a", 0, 0, 0], ["K", "2a", 0, 0.4893, 0], ["Mo", "2b", 0, 0.7472, 0.5], ["Br", "2b", 0, 0.4959, 0.5], ["Br", "4c", 0.2131, 0.7459, 0.9805], ["Br", "4c", 0.2239, 0.2424, 0.4505], ["Cl", "2b", 0, 0.9826, 0.5]], "relaxed_in": "r²SCAN+U+rVV10 (U = 2.7 eV on Mo)", "starting_structure": "a calculated one from the Alexandria database"}, "values": {"is_altermagnet": false, "largest_spin_moment_within_a_sphere_μB": 1.46}, "ground_state": {"method": "r²SCAN+U+rVV10", "program": "dft", "energy_above_hull_meV_per_atom": 19, "magnetic_order": "antiferromagnetic"}, "notes_on_the_results": {"notes": ["In the calculated order, spins are parallel out to 7.11 Å, and opposed in all of the Mo–Mo pairs at 7.32 Å and in all at 7.36 Å. The real crystal's pattern can be another.", "It isn't an altermagnet, since a translation takes one spin's atoms to the other's, which makes the two spins' bands the same at every k-point. None of the orders that were searched is one.", "The remaining notes are on the crystal's structure and ground state.", "The crystal's relaxation began in space group I4mm with 9 atoms in the primitive cell, and didn't keep that symmetry.", "The gap in r²SCAN+U+rVV10 may be too narrow, but a U on Mo or W can also open a gap in a crystal that is really a metal."]}}